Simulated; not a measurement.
{"formula": "CaVTeO6", "space_group": "P-31c", "property": "relaxed structure and formation energy", "method": {"name": "r²SCAN", "program": "dft", "known_error": "On oxides and halides in our tests, it missed measured formation enthalpies by 0.07 eV per atom and volumes by 1% on average. Its competing phases and elements may have used any of our builds. Put on one zero, their energies agreed within 0.13 meV per atom in nine of ten, but about one magnetic run in fifty ended in another state."}, "notes": ["A learned potential took the relaxation's first steps, and DFT finished it. No distortion of lower symmetry was looked for, except any that an order of spins or orbitals brings, so the crystal may be unstable against one.", "The values with spin–orbit coupling rest on a further run, with no atom moved and the spins started along c. All the others leave it out.", "The hull is built from a list of measured and predicted phases of these elements, in the same method. Most of those were relaxed by a learned potential and then loosely by DFT, which in a few left the potential's cell as it was.", "In our tests the cohesive energies of 22 transition metals missed by 0.4 eV per atom on average, and a compound carries its elements' errors in proportion.", "The formation energy is relative to fcc Ca, bcc V, trigonal Te and O₂ molecules.", "Our list of phases has no other structure of this formula, so none was compared.", "Its gap is called direct or indirect in the zone of the magnetic cell, which is twice as large as the crystal's primitive cell and folds its bands.", "r²SCAN can choose the wrong magnetic order, or give one to a crystal that really has none."], "caution": "Some of these results are doubtful; see the notes after them.", "values": {"formation_energy_eV_per_atom": -2.21, "energy_above_hull_meV_per_atom": 38, "cohesive_energy_eV_per_atom": 5.11, "band_gap_eV": 0.78, "gap_is_direct": false, "least_direct_gap_eV": 0.87, "density_g_per_cm3": 4.58, "volume_Å3_per_atom": 12.68, "magnetic_order": "antiferromagnetic", "kind_of_order_is_decided_in_this_method": true, "net_moment_μB_per_formula_unit": 0.0, "formation_energy_with_spin_orbit_eV_per_atom": -2.203, "band_gap_with_spin_orbit_eV": 0.78, "dimensions_of_bonding": 3, "is_polar": false, "nearest_neighbours_Å": {"Te–O": 1.93, "V–O": 1.94, "Ca–O": 2.4}, "neighbours": {"Ca": "6 O at 2.40 Å [CaO₆ octahedron]", "V": "6 O at 1.94 Å [VO₆ octahedron, angles 80 to 96°]", "Te": "6 O at 1.93 Å [TeO₆ octahedron, angles 80 to 96°]", "O": "1 Te at 1.93 Å, 1 V at 1.94 Å (Te–O–V 100°) and 1 Ca at 2.40 Å"}, "shortest_distances_of_other_pairs_Å": {"Ca–V": 3.88}, "lowest_mixture_of_other_formulas": [{"formula": "CaV2O6", "space_group": "C2/m", "share_of_atoms": 0.5, "formation_energy_eV_per_atom": -2.817, "structure_is_from": "the Materials Project"}, {"formula": "CaTe3O8", "space_group": "C2/c", "share_of_atoms": 0.333, "formation_energy_eV_per_atom": -1.538, "structure_is_from": "the Materials Project"}, {"formula": "CaTeO4", "space_group": "Pbcn", "share_of_atoms": 0.167, "formation_energy_eV_per_atom": -1.963, "structure_is_from": "the Materials Project"}], "energy_above_that_mixture_meV_per_atom": 38}, "structure": {"cell": {"a": 5.126, "c": 10.03}, "sites": [["Ca", "2b", 0, 0, 0], ["V", "2c", "1/3", "2/3", 0.25], ["Te", "2d", "2/3", "1/3", 0.25], ["O", "12i", 0.0008, 0.3758, 0.6437]], "relaxed_in": "r²SCAN", "before_relaxation": {"source": "a calculated one from the Alexandria database", "space_group": "P-31c", "cell": {"a": 5.2, "c": 10.158}, "sites": [["Ca", "2b", 0, 0, 0], ["V", "2c", "1/3", "2/3", 0.25], ["Te", "2d", "2/3", "1/3", 0.25], ["O", "12i", 0.0022, 0.3772, 0.6432]]}}, "notes_on_the_results": {"notes": ["Through its 6 O, Ca shares corners with 6 V and 6 Te. Through its 6 O, V shares edges with 3 Te, and corners with 6 Ca. Through its 6 O, Te shares edges with 3 V, and corners with 6 Ca.", "The relaxed crystal is itself among the listed phases, one from Alexandria.", "In its magnetic order, a distortion strains the crystal by up to 1.7% and shifts atoms by up to 0.05 Å, which is averaged out in the structure that is given. Before that averaging, V has 6 O (2 at 1.90, 2 at 1.91 and 2 at 2.00 Å).", "Without a U, the gap in r²SCAN of a compound with moments on an open d shell can be several times too narrow."]}, "run_times": {"relaxation_and_ground_state": ["The learned potential PET-OMat, first guess at the structure, which DFT may not use (18 atoms): 11 s on 4 vCPUs (AMD EPYC).", "r²SCAN single point, 5 runs (18 atoms): from 6 s (108 k-points, light settings) to 24 s (108 k-points, spin-polarised, light settings) on 4 vCPUs (AMD EPYC), summing to 68 s.", "r²SCAN single point, 10 runs (spin-polarised): from 8 s (36 atoms, 48 k-points, light settings) to 44 s (36 atoms, 128 k-points) on 16 vCPUs (AMD EPYC), summing to 3.4 min.", "r²SCAN relaxation, 3 runs (spin-polarised): from 13 s (18 atoms, 108 k-points, 6 steps) to 52 s (36 atoms, 54 k-points, 7 steps) on 16 vCPUs (AMD EPYC), summing to 1.8 min.", "r²SCAN single point with band energies, 4 runs (36 atoms, spin-polarised): from 19 s (36 k-points, bands at 14 k-points) to 69 s (128 k-points, bands at 120 k-points) on 16 vCPUs (AMD EPYC), summing to 3.0 min.", "r²SCAN+SOC single point with band energies (36 atoms, 36 k-points, bands at 14 k-points): 5.9 min on 16 vCPUs (AMD EPYC).", "Together these used 3.8 vCPU-hours."]}}